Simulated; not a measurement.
{"formula": "Li2Te2O5", "space_group": "P2_1/c", "property": "relaxed structure and formation energy", "method": {"name": "r²SCAN+rVV10", "program": "our DFT code", "known_error": "On layered crystals in our tests, it missed measured formation enthalpies by 0.08 eV per atom and volumes by 1.9% on average. Its competing phases and elements may have used any of our builds. Put on one zero, their energies agreed within 0.13 meV per atom in nine of ten, but about one magnetic run in fifty ended in another state."}, "notes": ["A learned potential took the relaxation's first steps, and DFT finished it. No distortion of lower symmetry was looked for, except any that an order of spins or orbitals brings, so the crystal may be unstable against one.", "The values with spin–orbit coupling rest on a further run, with no atom moved. All the others leave it out. In our tests on six compounds, our DFT code and VASP differed by 0.01 eV per atom on average in the coupling's effect on the formation energy.", "The hull is built from a list of measured and predicted phases of these elements, in the same method. Most of those were relaxed by a learned potential and then loosely by DFT, which in a few left the potential's cell as it was.", "A label such as Li1 counts that element's sites, in the structure's order.", "The formation energy is relative to bcc Li, trigonal Te and O₂ molecules.", "The gap in r²SCAN+rVV10 is typically 20 to 30% too narrow, by our tests."], "structure": {"cell": {"a": 10.273, "b": 4.66, "c": 12.115, "beta": 123.03}, "sites": [["Li", "4e", 0.075, 0.2129, 0.4883], ["Li", "4e", 0.0767, 0.6952, 0.8266], ["Te", "4e", 0.3065, 0.1873, 0.8773], ["Te", "4e", 0.3065, 0.6901, 0.6526], ["O", "4e", 0.1105, 0.2261, 0.3427], ["O", "4e", 0.1125, 0.7156, 0.0069], ["O", "4e", 0.2402, 0.6745, 0.2912], ["O", "4e", 0.244, 0.1769, 0.1726], ["O", "4e", 0.3832, 0.5085, 0.5475]], "relaxed_in": "r²SCAN+rVV10", "before_relaxation": {"source": "a measured one from the Crystallography Open Database", "space_group": "P2_1/c", "cell": {"a": 10.355, "b": 4.702, "c": 12.156, "beta": 122.98}, "sites": [["Li", "4e", 0.075, 0.211, 0.489], ["Li", "4e", 0.076, 0.694, 0.825], ["Te", "4e", 0.3039, 0.1769, 0.8769], ["Te", "4e", 0.3041, 0.6844, 0.6505], ["O", "4e", 0.1121, 0.23, 0.3435], ["O", "4e", 0.1136, 0.7171, 0.0079], ["O", "4e", 0.2371, 0.675, 0.2897], ["O", "4e", 0.2436, 0.1755, 0.1714], ["O", "4e", 0.3807, 0.5133, 0.5463]]}}, "values": {"formation_energy_eV_per_atom": -1.579, "energy_above_hull_meV_per_atom": 0, "cohesive_energy_eV_per_atom": 4.08, "band_gap_eV": 3.55, "gap_is_direct": true, "least_direct_gap_eV": 3.55, "density_g_per_cm3": 4.77, "volume_Å3_per_atom": 13.51, "magnetic_order": "none", "formation_energy_with_spin_orbit_eV_per_atom": -1.566, "band_gap_with_spin_orbit_eV": 3.53, "least_direct_gap_with_spin_orbit_eV": 3.53, "dimensions_of_bonding": 2, "is_polar": false, "nearest_neighbours_Å": {"Te–O": 1.86, "Li–O": 1.93}, "neighbours": {"Li1": "5 O (4 at 1.96 to 2.02 and 1 at 2.68 Å) and 1 Li at 2.62 Å [2 more O at 3.16 to 3.17 Å]", "Li2": "5 O (4 at 1.93 to 2.04 and 1 at 2.71 Å) [1 more O at 3.13 Å]", "Te1": "4 O (3 at 1.86 to 1.98 and 1 at 2.29 Å)", "Te2": "4 O at 1.86 to 2.22 Å", "O1 and O2": "1 Te at 1.86 Å and 4 Li (3 at 1.93 to 2.02 and 1 at 2.68 to 2.71 Å)", "O3 and O4": "2 Te (1 at 1.89 to 1.90 and 1 at 2.22 to 2.29 Å) and 1 Li at 2.01 to 2.04 Å", "O5": "2 Te at 1.98 and 2.01 Å (141° apart)"}, "lowest_mixture_of_other_formulas": [{"formula": "Li2TeO3", "space_group": "C2/c", "share_of_atoms": 0.667, "formation_energy_eV_per_atom": -1.802, "structure_is_from": "the Materials Project"}, {"formula": "TeO2", "space_group": "P4_32_12", "share_of_atoms": 0.333, "formation_energy_eV_per_atom": -1.121, "structure_is_from": "the Materials Project"}], "energy_above_that_mixture_meV_per_atom": -4}, "measured": ["Measured at an unlisted temperature: a = 10.355 Å, b = 4.702 Å, c = 12.156 Å and β = 122.98° (Cachau-Herreillat et al., Journal of Solid State Chemistry 37, 352, 1981; COD 1534344). The relaxed volume is 2.1% smaller. In the measured cell, the relaxed fractional coordinates put every atom within 0.06 Å of its measured place.", "Measured: volume 13.79 Å³/atom (diffraction)."], "notes_on_the_results": {"notes": ["Through its 5 O, each Li shares edges with 4 Li and 1 Te, and corners with 4 Li (Li–O–Li 113 to 165°) and 4 Te. Through its 4 O, each Te shares an edge with 1 Li, and corners with 4 Li and 3 Te (Te–O–Te 118 to 141°).", "The strongest bonds, judged by their lengths, form layers, and the shortest contact between those is Te–O at 2.92 Å.", "Another structure of this formula, a measured one (COD 1534345) in space group Pccn, lies 3 meV per atom above the crystal, which counts as a tie, and its volume is about 3% larger.", "The relaxed crystal is itself among the listed phases, one from the Materials Project, and the Materials Project or the COD lists a sample in its space group.", "No moments survive from a start with parallel spins.", "The band gap is direct, at Γ. The valence bands are as high at the zone-boundary point k = (0.5, 0, 0), to within 0.01 eV. Here k is in the reciprocal axes of the conventional cell."]}, "run_times": {"relaxation_and_ground_state": ["The learned potential PET-MAD, first guess at the structure, which DFT may not use (36 atoms): 12 s on 4 vCPUs (AMD EPYC).", "Our DFT code, r²SCAN+rVV10 single point (36 atoms, 24 k-points, spin-polarised): 12 s on 16 vCPUs (AMD EPYC).", "Our DFT code, r²SCAN+rVV10 single point (36 atoms, 16 k-points): 12 s on 4 vCPUs (AMD EPYC).", "Our DFT code, r²SCAN+rVV10 relaxation, 2 runs (36 atoms): 19 s (72 k-points, 2 steps) and 31 s (24 k-points, 15 steps) on 16 vCPUs (AMD EPYC).", "Our DFT code, r²SCAN+rVV10 single point with band energies, 2 runs (36 atoms, 24 k-points): 11 s (bands at 11 k-points) and 24 s (bands at 58 k-points) on 16 vCPUs (AMD EPYC).", "Our DFT code, r²SCAN+rVV10+SOC single point with band energies (36 atoms, 16 k-points, bands at 13 k-points): 27 s on 16 vCPUs (AMD EPYC).", "Together these used 35 vCPU-minutes."]}}